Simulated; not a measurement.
{"formula": "HgBeS2", "space_group": "Pna2_1", "property": "point defect", "of": {"defect": "Hg vacancy"}, "method": {"name": "HSE06 supercell at one k-point, with the atoms held where r²SCAN left them after a search in PBEsol, and corrected for its size", "program": "VASP 6.6.1, with our DFT code for the band gap and the permittivities, and pydefect 0.10.1 for the correction", "known_error": "This sort of defect wasn't checked systematically, but donors' levels deeper than 0.1 eV were 0.3 eV from measured ones on average, and anion vacancies' 0.5 eV; it binds localised holes less deeply than our study in r²SCAN, by up to 2 eV in the widest gaps."}, "notes": ["Charges from +4 to −2 were calculated, in a supercell of 64 atoms whose images lie 11.8 Å apart. There, at one mean-value k-point, away from Γ, VASP relaxed 40 defect structures with PBEsol, and then, with r²SCAN, the best at each charge that the defect held. A relaxation stops, often at its first step in the second functional, once it is predicted to gain under 4 meV more in the first or 8 meV in the second, and that gain is counted. One that runs out of steps may have up to 50 meV left. The size correction (after Kumagai and Oba) uses a static permittivity of 12.7 to 13.5 by axis.", "At a charge of 0 or above, the vacancy's holes can bond the anions around it in many ways. So further starting structures brought those anions together, or moved one towards the empty site. The most promising new structures, if any, were also relaxed in r²SCAN, and count where it finds them clearly lower. A still lower one isn't ruled out.", "Only the nearest neighbours are listed, so longer bonds may be left out.", "The remaining notes are on the crystal's structure and ground state.", "The gap in r²SCAN is typically 20 to 30% too narrow, by our tests."], "caution": "Some of these results are doubtful; see the notes after them.", "structure": {"cell": {"a": 6.446, "b": 7.65, "c": 6.249}, "sites": [["Hg", "4a", 0.0867, 0.1249, 0], ["Be", "4a", 0.0701, 0.6254, 0.0065], ["S", "4a", 0.0507, 0.5936, 0.6683], ["S", "4a", 0.1122, 0.1553, 0.5956]], "relaxed_in": "r²SCAN", "starting_structure": "a calculated one from the Alexandria database"}, "values": {"host_band_gap_eV": 2.58, "stable_charges": null, "transition_levels": [{"charges": "+4/+2", "above_valence_band_eV": null, "below_conduction_band_eV": null}, {"charges": "+2/-2", "above_valence_band_eV": 0.84, "below_conduction_band_eV": 1.74}]}, "ground_state": {"method": "r²SCAN", "program": "our DFT code", "energy_above_hull_meV_per_atom": 44, "magnetic_order": "none"}, "notes_on_the_results": {"notes": ["VASP then ran HSE06 on five of the defect's structures and on the perfect cell, with the atoms held. Those are the states that were stable in r²SCAN or might become so, and the hybrid hasn't tested any other charge. The valence-band top is the perfect cell's highest level, moved by r²SCAN's step from its k-point to the true top, and the gap of 2.6 eV is HSE06's by our DFT code. These values leave out spin–orbit coupling, which hardly changes the ground state's gap.", "As the Fermi level rises through the gap, the defect's charge seems to go from +4 to +2, then −2. (+4/+2) isn't settled: at a charge of +3, no state was found that holds its electron, but with a calculated band mass of 0.26 free-electron masses that would be bound too tightly for a hydrogen-like model. Whatever that state's energy, the charges +4 and +2 cross 0.05 eV above the valence-band top and 2.53 eV below the conduction-band bottom. The charge of +2 may not be stable at all, since the state at a charge of +3 may lie lower. (+2/−2) lies 0.84 eV above the valence-band top and 1.74 eV below the conduction-band bottom. It takes more than one electron at once (negative U), and there the charge +1 lies 1.65 eV higher by a hydrogen-like estimate, 0 lies 0.06 eV higher and −1 lies 0.28 eV higher.", "Counting from the valence-band top, the study from r²SCAN's energies, in the same gap, has (+2/−1) at 0.78 eV; (−1/−2) at 0.79 eV. That study's energy at a charge of −1 isn't plain r²SCAN's, whose self-interaction tends to spread a carrier. The trapped hole's energy is taken from its orbital, as calculated in the same structure without that carrier.", "At a charge of −2, its 4 nearest S (at first 2.54 to 2.57 Å away) move about 0.1 Å inwards. At a charge of +2, one S atom nearby moves 2.9 Å, into the empty site, and then has 2 S at 2.10 to 2.14 Å. At a charge of +4, one S atom nearby moves 2.4 Å, into the empty site, and then has 2 S at 1.97 to 2.14 Å, while one other S atom moves 1.7 Å towards the site, and 4 atoms have between them formed 3 S–S bonds of 1.97 to 2.14 Å.", "With self-interaction taken out, the study in r²SCAN traps a hole 0.79 eV from the valence-band top, at a charge of −1. Methods can differ by half an eV or more on such a carrier, even on one structure.", "HSE06 often makes so wide a gap too narrow, by a few tenths of an eV or, in the widest, by over 2 eV, so levels may lie further from one edge or both than is given, and one just inside the true gap may be missed."]}, "run_times": {"this_property": ["Our DFT code, r²SCAN single point (16 atoms, 36 k-points): 13 s on 4 vCPUs (AMD EPYC).", "Our DFT code, HSE06 single point (16 atoms, 36 k-points): 59 s on 16 vCPUs (AMD EPYC).", "Our DFT code, r²SCAN single point with band energies (16 atoms, 64 k-points, bands at 4 k-points): 16 s on 4 vCPUs (AMD EPYC).", "Our DFT code, r²SCAN DFPT Γ-point phonons, permittivity and Born charges with their ground state (16 atoms, 54 k-points, further k-points of its own for the field's response): 54 s on 16 vCPUs (AMD EPYC).", "pydefect, finite-size charge corrections, 46 runs: 2 to 3 s each on 4 vCPUs (AMD EPYC), summing to 1.7 min.", "Its runs, timed or not, include those on the perfect crystal, and the semilocal search for the defect's structures."]}}